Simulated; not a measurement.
{"formula": "MnPuCl5", "space_group": "C2/c", "property": "band gap", "method": {"name": "HSE06, without phonons or spin–orbit coupling", "program": "dft", "known_error": "We have no test on such magnets, and in our tests on four magnetic dioxides of actinides HSE06 missed the measured gap by 0.3 eV on average."}, "notes": ["The least direct gap is taken within one spin.", "Excitations within a partly filled d shell can absorb light far below this gap.", "Spin–orbit coupling, which is left out, splits a partly filled f shell, and may change this gap markedly.", "Coordinates of k are in the reciprocal axes of the conventional cell.", "The remaining notes are on the crystal's structure and ground state.", "A partly filled 5f shell has several states in r²SCAN, and a calculation can end in one that is up to 0.1 eV per atom above the lowest, with another gap and another ranking of the magnetic orders.", "r²SCAN puts the filled 5f levels of plutonium too high and the empty ones too low, so the real gap may be much wider than r²SCAN's, as it was by 1.5 to 2 eV in our tests of three dioxides.", "r²SCAN+U+rVV10 can choose the wrong magnetic order, or give one to a crystal that really has none."], "caution": "The crystal's structure or ground state is in some doubt; see the notes after the results.", "structure": {"cell": {"a": 10.416, "b": 8.817, "c": 10.442, "beta": 118.2}, "sites": [["Mn", "4e", 0, 0.1702, 0.25], ["Pu", "4c", 0.25, 0.25, 0], ["Cl", "4e", 0, 0.6945, 0.25], ["Cl", "8f", 0.1224, 0.3351, 0.1631], ["Cl", "8f", 0.1632, 0.0453, 0.4684]], "relaxed_in": "r²SCAN+U+rVV10 (U = 1.7 eV on Mn)", "starting_structure": "a calculated one from the Alexandria database"}, "values": {"band_gap_eV": 3.3, "gap_type": "indirect, but nearly direct", "valence_top_at": "Γ", "conduction_bottom_at": "zone-boundary point k = (0.5, 0.5, −0.5)", "least_direct_gap_eV": 3.32, "least_direct_gap_at": "Γ", "band_gap_with_spin_orbit_eV": null, "sizes_of_the_largest_moments_within_atomic_spheres_μB": {"Pu": 4.73, "Mn": 4.36}}, "ground_state": {"method": "r²SCAN+U+rVV10", "program": "dft", "energy_above_hull_meV_per_atom": 125, "band_gap_eV": 0.95, "band_gap_with_spin_orbit_eV": 0.78, "magnetic_order": "ferromagnetic"}, "notes_on_the_results": {"notes": ["Both edges belong to the majority spin.", "HSE06 with spin–orbit coupling isn't set up here for magnets. The change that the coupling makes in r²SCAN+U+rVV10 would leave a gap of 3.12 eV, but what it does to this partly filled shell there needn't hold in HSE06.", "The remaining notes are on the crystal's structure and ground state.", "The crystal's relaxation moved far from the starting structure.", "The ground state's moments on plutonium are the spins alone, without the orbital moments that spin–orbit coupling brings. The real moments on plutonium, and their order, may be quite different, or they may vanish."]}, "run_times": {"this_property": ["HSE06 single point with band energies, 2 runs (14 atoms, 18 k-points, bands at 6 k-points, spin-polarised): 7.5 to 16 min each on 16 vCPUs (Intel Xeon).", "PBEsol+U single point, 2 runs (14 atoms, 9 k-points, spin-polarised): 22 to 76 s each on 4 vCPUs (Intel Xeon).", "PBEsol+U search for the lowest filling of the orbitals (14 atoms, 9 k-points, spin-polarised, light settings): 2.1 min on 4 vCPUs (Intel Xeon).", "Together these used 6.6 vCPU-hours."]}}